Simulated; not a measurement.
{"reaction": "[Ga(nPr)3]2 → 2 Ga(nPr)3", "what": "Splitting the dimer of tripropylgallium, in the gas", "ligands": {"nPr": "propyl"}, "about": "Each species is calculated as one uncharged molecule in vacuum, in its lowest form found, whatever its form in a real solid, liquid or vapour. Molecules are chosen to fill series, and some have never been made.", "series": ["Splitting the dimer of M(nPr)3, in the gas", "Splitting the dimer of GaZ3, in the gas"], "method": {"program": "The DFT code, in Gaussian basis sets, with all electrons and scalar relativity (X2C).", "structures": "Shapes, conformers and spins were searched with the learned potential OrbMol-v2. The lowest few of each spin were then relaxed in PBE0-D3(BJ), which also gave the harmonic vibrations. That used x2c-TZVPPall on C and H, and the energies' basis on other atoms.", "energies": "Single points on those structures, each with a search for lower electronic states, in x2c-TZVPPall (quadruple zeta from K on) with added diffuse functions, and with no counterpoise correction. Open shells are unrestricted, and so is a singlet where that lowers it. Each species has the spin that is lowest in ωB97M-V, which is the main method. ωB97M(2) is a double hybrid.", "thermal_terms": "An ideal gas at 1 bar, of rigid rotors with PBE0-D3(BJ)'s unscaled harmonic vibrations. The entropy of modes under about 100 cm⁻¹ is damped by Grimme's formula. Only one conformer counts, so entropies and free energies of floppy molecules are rough. All the methods share these terms, and the spin–orbit shift.", "charges_and_bond_orders": "Intrinsic charges and spin populations come from the DFT code's own form of intrinsic atomic orbitals, and bond orders are Wiberg–Mayer indices in similar orbitals.", "spin_orbit_coupling": "Only degenerate radicals' first-order lowering is counted, from their PBE0 orbitals, or for a free atom from the DFT code's built-in PBE atom."}, "check_against_measurements": "On 20 measured enthalpies of splitting dimers (halides of Li, Na, K, Al, Ga, In, Sn and Fe, and Al2Me6), ωB97M-V is off by a mean of 5 kJ/mol (3.1%), and passes the marks that were set beforehand. Its changes between like molecules are 14% off, and 28 of the 28 clear ones have the right sign. The other methods' mean errors are PBE0-D3(BJ) 3.7%, r²SCAN-D4 3.7%, ωB97M(2) 2.9%, CCSD(T) 1.5% on 12. CCSD(T)'s leaves out 2 cases with a free Cu atom or opposed spins, withheld by a rule made after this check showed that such values can be far off.", "check_of_the_search": "Of 139 random reactions that were searched again, with 2.5 times the effort and other random starts, 0 of 263 species and 2 of 32 saddles came out over 4 kJ/mol lower. The largest fall in a barrier was 41 kJ/mol (13%). The reaction enthalpies moved by a mean of 0.1 kJ/mol (0.04%). That leaves out 1 whose repeat hadn't ended.", "products_less_reactants": {"enthalpy_at_298_K_kJ_per_mol": {"ωB97M-V": 14.9, "PBE0-D3(BJ)": 21.9, "r²SCAN-D4": 24.4, "ωB97M(2)": 19.7}, "agreement": "The 4 values agree on its sign. They span 10 kJ/mol, or 64% of ωB97M-V's.", "its_parts_kJ_per_mol": {"ωB97M-V electronic energy": 22.6, "spin–orbit shift": 0.0, "PBE0-D3(BJ) zero-point energy": -4.6, "heating to 298 K": -3.1}, "PBE0-D3(BJ)_entropy_at_298_K_J_per_mol_K": 178, "ωB97M-V_Gibbs_energy_at_1_bar_kJ_per_mol": {"298 K": -38, "500 K": -77, "700 K": -116}, "D3(BJ)_dispersion's_part_of_PBE0's_value_kJ_per_mol": 27.2}, "ceilings_on_the_rate": {"method": "A rough ceiling, as no path was searched: the equilibrium constant, times the rate at which the two products would rejoin if every collision of hard spheres 5 Å across did so, and at most kT/h. A barrier to rejoining, a change of spin or the need to line up makes the real rate lower, perhaps by powers of ten. It's the forward rate alone, in the high-pressure limit, so a small molecule at a reactor's pressure can be far slower, and a surface far faster. The rates aren't checked against measurements, and an error of 10 kJ/mol changes one 8-fold at 300 °C. The methods share their entropies, whose error can be tenfold too, and isn't in the spread.", "200 °C": "In every method it's at the cap that kT/h sets, 10^13.0 per s, so the energies don't limit it.", "300 °C": "In every method it's at the cap that kT/h sets, 10^13.1 per s, so the energies don't limit it.", "400 °C": "In every method it's at the cap that kT/h sets, 10^13.1 per s, so the energies don't limit it."}, "species": [{"species": "[Ga(nPr)3]2", "name": "tripropylgallium dimer", "formula": "C18H42Ga2", "spin": "singlet", "starts_relaxed": {"by the learned potential": 124, "by DFT, until clearly higher": 4}, "in_PBE0-D3(BJ)": {"bonds_to_the_centre": [{"ligand": "nPr", "count": 2, "binds": "bridging", "distances_Å": {"Ga–C": [2.147, 2.298]}, "sum_of_those_bonds'_orders": 0.91, "ligand's_intrinsic_charge_e": -0.18}, {"ligand": "nPr", "count": 4, "distances_Å": {"Ga–C": 1.973}, "bond_order": 0.86, "relaxed_force_constant_N_per_m": 222, "ligand's_intrinsic_charge_e": -0.28}], "angles_degrees": {"C–Ga–C": [103, 104, 109, 110, 122]}, "distance_between_the_centres_Å": 2.556, "bond_order_between_the_centres": 0.26, "centre's_charge_e": {"intrinsic": 0.75, "Bader": 1.28}, "dipole_moment_D": 0.02, "highest_filled_level_eV": -6.79, "orbital_gap_eV": 6.46, "zero_point_energy_kJ_per_mol": 1473.2, "entropy_at_298_K_J_per_mol_K": 836, "strongest_harmonic_infrared_bands_[cm⁻¹,km/mol]": [[580, 179], [1086, 77], [3035, 352], [3079, 86], [3113, 461]], "atoms_Å": "Ga 0.000 0.000 0.000; C 3.105 0.714 -3.063; C 1.955 1.039 -2.124; C 1.953 0.160 -0.879; H 4.068 0.864 -2.568; H 3.063 -0.328 -3.390; H 3.087 1.345 -3.955; H 2.008 2.092 -1.837; H 1.008 0.928 -2.658; H 1.829 -0.895 -1.161; H 2.970 0.133 -0.465; C -0.810 -4.220 -0.385; C -0.550 -2.762 -0.731; C -0.323 -1.882 0.494; H 0.033 -4.644 0.165; H -1.696 -4.315 0.248; H -0.969 -4.829 -1.278; H -1.394 -2.375 -1.314; H 0.317 -2.707 -1.400; H -1.200 -1.938 1.149; H 0.520 -2.266 1.078; C -3.710 1.654 -1.507; C -2.723 0.905 -0.625; C -1.281 1.019 -1.105; H -4.736 1.559 -1.143; H -3.681 1.275 -2.531; H -3.465 2.719 -1.545; H -2.812 1.282 0.400; H -3.014 -0.150 -0.575; H -0.977 2.070 -1.150; H -1.213 0.643 -2.132; Ga 1.916 1.244 1.147; C -1.168 0.489 4.223; C -0.029 0.168 3.269; C -0.031 1.063 2.036; H -2.136 0.354 3.734; H -1.114 1.526 4.564; H -1.147 -0.154 5.105; H -0.093 -0.880 2.968; H 0.924 0.265 3.795; H 0.096 2.114 2.332; H -1.050 1.099 1.626; C 2.671 5.478 1.486; C 2.429 4.021 1.849; C 2.214 3.125 0.633; H 1.823 5.885 0.930; H 3.556 5.578 0.853; H 2.820 6.099 2.372; H 3.276 3.652 2.437; H 1.561 3.962 2.517; H 3.090 3.184 -0.022; H 1.367 3.491 0.044; C 5.651 -0.347 2.658; C 4.653 0.387 1.776; C 3.213 0.252 2.257; H 6.675 -0.237 2.293; H 5.618 0.033 3.682; H 5.422 -1.415 2.698; H 4.746 0.010 0.751; H 4.928 1.446 1.725; H 2.926 -0.803 2.307; H 3.139 0.631 3.283"}}, {"species": "Ga(nPr)3", "name": "tripropylgallium", "formula": "C9H21Ga", "spin": "singlet", "starts_relaxed": {"by the learned potential": 48, "by DFT, until clearly higher": 2}, "in_PBE0-D3(BJ)": {"bonds_to_the_centre": [{"ligand": "nPr", "count": 3, "distances_Å": {"Ga–C": 1.978}, "bond_order": 0.86, "relaxed_force_constant_N_per_m": 213, "ligand's_intrinsic_charge_e": -0.28}], "angles_degrees": {"C–Ga–C": [120]}, "centre's_charge_e": {"intrinsic": 0.84, "Bader": 1.28}, "dipole_moment_D": 0.22, "highest_filled_level_eV": -6.77, "orbital_gap_eV": 6.29, "zero_point_energy_kJ_per_mol": 734.3, "entropy_at_298_K_J_per_mol_K": 507, "strongest_harmonic_infrared_bands_[cm⁻¹,km/mol]": [[3016, 84], [3028, 193], [3073, 77], [3094, 184], [3116, 111]], "atoms_Å": "Ga 0.000 0.000 0.000; C -2.853 -0.013 1.757; C -2.846 0.635 0.383; C -1.505 1.282 0.054; H -2.618 0.718 2.535; H -2.105 -0.811 1.822; H -3.821 -0.456 1.998; H -3.653 1.375 0.334; H -3.088 -0.121 -0.371; H -1.546 1.771 -0.927; H -1.282 2.078 0.773; C 0.291 -2.989 1.484; C 0.579 -2.883 -0.004; C -0.288 -1.832 -0.689; H 0.898 -3.757 1.967; H 0.499 -2.042 1.996; H -0.760 -3.232 1.663; H 1.637 -2.642 -0.148; H 0.430 -3.865 -0.466; H -1.347 -2.096 -0.596; H -0.080 -1.807 -1.765; C 1.196 0.996 2.964; C 1.808 1.576 1.700; C 1.811 0.578 0.548; H 1.731 0.097 3.280; H 0.149 0.716 2.805; H 1.219 1.706 3.794; H 1.251 2.474 1.412; H 2.827 1.913 1.920; H 2.291 1.015 -0.336; H 2.411 -0.300 0.808"}}], "notes_on_the_results": {"remarks": ["The dimer is bridged by 2 nPr."]}, "run_times": ["search over shapes, conformers and spins, with the learned potential OrbMol-v2, 2 runs (31 to 62 atoms): 390 to 3,380 s each on 4 vCPUs (AMD EPYC, Intel Xeon).", "PBE0-D3(BJ) relaxations and vibrations, in the DFT code (62 atoms): 2,321 s on 32 vCPUs (AMD EPYC).", "single points in four functionals, with PBE0's charges and bond orders, in the DFT code (62 atoms): 401 s on 32 vCPUs (AMD EPYC).", "PBE0-D3(BJ) relaxations and vibrations, in the DFT code (31 atoms): 321 s on 16 vCPUs (AMD EPYC).", "single points in four functionals, with PBE0's charges and bond orders, in the DFT code (31 atoms): 165 s on 16 vCPUs (AMD EPYC)."]}